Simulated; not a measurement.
{"formula": "C3H4N3ORbS3", "space_group": "P-1", "property": "refractive index and optical absorption", "method": {"name": "r²SCAN+rVV10 by independent particles, moved to HSE06's gap, without excitons, local fields, phonons or spin–orbit coupling", "program": "dft", "known_error": "In our tests on 54 crystals with direct gaps over 1.2 eV, it missed the refractive index measured below the gap by 3% on average, while Abbe numbers were about a quarter too high, and absorption near the edge was often only half the measured."}, "notes": ["Local fields, which are strong in a molecule or a molecular ion, would lower the index most along its bonds, and can halve the birefringence, though they hardly changed a carbonate's.", "The onsets share the error of HSE06's gap. In our tests on 150 semiconductors to which it gave 1 to 4 eV, HSE06 missed the measured gap by 0.3 eV on average, and was up to about 1 eV too narrow in ionic ones.", "Coordinates of k are in the reciprocal axes of the conventional cell.", "The remaining notes are on the crystal's structure and ground state.", "The gap in r²SCAN+rVV10 is typically 20 to 30% too narrow, by our tests."], "structure": {"cell": {"a": 7.169, "b": 10.489, "c": 11.592, "alpha": 76.45, "beta": 81.18, "gamma": 89.8}, "sites": [["Rb", "2i", 0.2042, 0.3758, 0.4188], ["Rb", "2i", 0.2426, 0.5739, 0.0521], ["C", "2i", 0.0825, 0.2368, 0.0999], ["C", "2i", 0.1889, 0.0326, 0.0598], ["C", "2i", 0.2258, 0.0204, 0.5231], ["C", "2i", 0.2698, 0.2394, 0.9187], ["C", "2i", 0.3253, 0.8141, 0.4823], ["C", "2i", 0.4055, 0.0209, 0.34], ["O", "2i", 0.0252, 0.604, 0.303], ["O", "2i", 0.4788, 0.4, 0.1836], ["N", "2i", 0.0874, 0.1027, 0.1301], ["N", "2i", 0.1719, 0.305, 0.9931], ["N", "2i", 0.2394, 0.886, 0.5562], ["N", "2i", 0.2787, 0.1053, 0.9533], ["N", "2i", 0.3127, 0.0873, 0.4153], ["N", "2i", 0.4057, 0.8854, 0.3732], ["H", "2i", 0.017, 0.051, 0.2127], ["H", "2i", 0.0628, 0.6951, 0.2923], ["H", "2i", 0.0994, 0.3911, 0.7215], ["H", "2i", 0.1756, 0.8357, 0.6405], ["H", "2i", 0.3538, 0.0553, 0.8955], ["H", "2i", 0.426, 0.5584, 0.7851], ["H", "2i", 0.4767, 0.8349, 0.3146], ["H", "2i", 0.5002, 0.3053, 0.2035], ["S", "2i", 0.0408, 0.6866, 0.8011], ["S", "2i", 0.1032, 0.0946, 0.6236], ["S", "2i", 0.2041, 0.8705, 0.102], ["S", "2i", 0.3309, 0.6501, 0.5237], ["S", "2i", 0.3858, 0.3167, 0.7818], ["S", "2i", 0.4714, 0.9046, 0.7948]], "relaxed_in": "r²SCAN+rVV10", "starting_structure": "a measured one from the Crystallography Open Database"}, "values": {"refractive_index_at_long_wavelengths": 1.97, "electronic_permittivity": 3.88, "refractive_index_at_589_nm": 2.07, "refractive_index_at_589_nm_by_polarisation": {"at 27° from a": 1.68, "nearly perpendicular to the ac plane": 2.16, "at 35° from c": 2.33}, "birefringence_at_long_wavelengths": 0.516, "birefringence_at_589_nm": 0.652, "abbe_number": 11, "onset_of_direct_absorption_at_1_per_μm_eV": 3.38, "onset_above_band_gap_eV": 0.27, "onset_of_direct_absorption_at_10_per_μm_eV": 3.5, "direct_absorption_at_589_nm_per_μm": 0, "efficiency_of_an_ideal_solar_cell_0.5_μm_thick_by_direct_absorption_percent": 2.0}, "ground_state": {"method": "r²SCAN+rVV10", "program": "dft", "energy_above_hull_meV_per_atom": 77, "magnetic_order": "none"}, "notes_on_the_results": {"notes": ["Every transition is moved up by 0.65 eV, which makes the least direct gap 3.12 eV, as in HSE06. That is also its band gap.", "The transition across r²SCAN+rVV10's least direct gap, at the zone-boundary point k = (0.5, 0.5, 0.5), is forbidden or nearly so: its Kane energy 2|p|²/m is under 0.01 eV. The first transition at that point whose mean Kane energy is 1 eV or more lies 0.43 eV higher.", "Some polarisation reaches 1 per μm at 3.36 eV, and at 3.61 eV all of them do, a spread of 0.25 eV. The first polarisation lies at 37° from c and the last at 26° from a, 86° apart.", "Up to 10 eV, the mean ε₂, smoothed by 0.1 eV, has peaks of 4.8 at 4.0 eV, 6.5 at 4.7 eV and 2.7 at 7.6 eV.", "Sunlight (AM1.5G) offers 1.3 mA/cm² above the band gap of 3.12 eV, of which a film 500 nm thick on a mirror, with no reflection at its front, absorbs 0.8. With only the radiative loss of a perfect absorber with that gap, a film's efficiency would be 2.0%."]}, "run_times": {"this_property": ["HSE06 single point with band energies (60 atoms, 12 k-points, bands at 6 k-points): 50 s on 32 vCPUs (AMD EPYC).", "r²SCAN+rVV10 single point with independent-particle optics (60 atoms, 24 k-points, 12-point k-mesh for the optics, 306 bands, k·p interpolation between the k-points): 57 s on 16 vCPUs (AMD EPYC).", "r²SCAN+rVV10 single point with independent-particle optics (60 atoms, 24 k-points, 1 k-point for the optics, 85 empty bands): 31 s on 16 vCPUs (AMD EPYC).", "Together these used 50 vCPU-minutes."]}}